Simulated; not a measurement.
{"formula": "MnSnVF6", "space_group": "P-31c", "property": "effective masses", "method": {"name": "r²SCAN+U without spin–orbit coupling or phonons, as the bare bands' conductivity masses, averaged over each edge's carriers at 300 K", "program": "The DFT code and BoltzTraP2 26.3.1"}, "notes": ["A carrier's mass is the harmonic mean over directions.", "The distance to the next band is the least at one k-point, among the states within 0.1 eV of the edge.", "A density-of-states mass is that of one band with both spins which would hold as many carriers.", "Spin–orbit coupling on its heavy atoms can change the masses markedly.", "The moments are held in their order, which a real crystal may have lost at 300 K. Another order, even of nearly the same energy, can halve or double a heavy mass.", "These masses can depend strongly on the U, and with the same U two codes differed by a quarter in one of our tests. Real carriers in such a crystal may hop as small polarons, which are left out.", "Coordinates of k are in the reciprocal axes of the conventional cell.", "The remaining notes are on the crystal's structure and ground state.", "In our tests on five chlorides and bromides, the gap in r²SCAN with a U was up to 1.5 eV too narrow. We have tested no fluoride, whose gap may be several eV too narrow.", "r²SCAN+U can choose the wrong magnetic order, or give one to a crystal that really has none."], "caution": "Some of these results are doubtful; see the notes after them.", "values": {"electron_mass_mₑ": 0.71, "electron_masses_by_direction_mₑ": {"in the ab plane": 0.74, "along c": 0.64}, "electron_density_of_states_mass_mₑ": 0.44, "effective_density_of_conduction_states_at_300_K_per_cm3": 7.4e+18, "conduction_bottom_at": "Γ", "distance_to_the_next_conduction_band_of_its_spin_eV": 1.08, "distance_to_the_conduction_bottom_of_the_other_spin_eV": 0.11, "hole_mass_mₑ": 36, "hole_masses_by_direction_mₑ": {"in the ab plane": 47, "along c": 24}, "hole_density_of_states_mass_mₑ": 14, "effective_density_of_valence_states_at_300_K_per_cm3": 1.3e+21, "valence_top_at": "near k = (0.66, −0.32, 0.28)", "distance_to_the_next_valence_band_of_its_spin_eV": 0.0, "distance_to_the_valence_top_of_the_other_spin_eV": 1.6}, "structure": {"cell": {"a": 5.51, "c": 10.173}, "sites": [["Mn", "2c", "1/3", "2/3", 0.25], ["Sn", "2b", 0, 0, 0], ["V", "2d", "2/3", "1/3", 0.25], ["F", "12i", 0.0049, 0.3569, 0.6395]], "relaxed_in": "r²SCAN+U (U = 1.7 eV on Mn and 1 eV on V)", "starting_structure": "a calculated one from the Alexandria database"}, "ground_state": {"method": "r²SCAN+U", "program": "dft", "energy_above_hull_meV_per_atom": 83, "magnetic_order": "ferrimagnetic", "kind_of_order_is_decided_in_this_method": false}, "notes_on_the_results": {"notes": ["The remaining notes are on the crystal's structure and ground state.", "The magnetic order is undecided, since the lowest states are too close to rank with confidence.", "The gap depends on the order: in r²SCAN+U and on the same k-points, another state, with opposed spins and no net moment, has a gap that is 0.11 eV wider."], "on_the_method": {"known_error": "We have no test on magnets or on bands as narrow as its holes', whose masses depend strongly on the functional and the U, and whose real carriers often hop as small polarons."}}, "run_times": {"this_property": ["r²SCAN+U single point with band energies, 6 runs (18 atoms, 196 k-points, spin-polarised): from 12 s (bands at 1 k-point) to 58 s (bands at 320 k-points) on 16 vCPUs (AMD EPYC), summing to 2.8 min.", "BoltzTraP2, band interpolation and Boltzmann transport (18 atoms, 8 bands, 241 irreducible k-points): 5 s on 4 vCPUs (AMD EPYC).", "Together these used 44 vCPU-minutes."]}}